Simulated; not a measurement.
{"formula": "InSbSe", "space_group": "Cm", "property": "Seebeck coefficient against doping and temperature", "of": {"carriers": "holes"}, "method": {"name": "Boltzmann equation at a constant relaxation time, on HSE06's bands with spin–orbit coupling, as our own script fitted them to its levels and r²SCAN's", "program": "The DFT code and BoltzTraP2 26.3.1", "known_error": "In our only tests with gaps over 1 eV in r²SCAN, on three oxides and TiCoSb, whose gaps reach 2.2 eV, it fell short of all 14 measured coefficients, typically by a third."}, "notes": ["BoltzTraP2 interpolated the bands from 465 k-points that symmetry leaves distinct, and misses further points near the edges by about 1 meV.", "Each mass is that of one parabolic band with as many holes and the same conductivity or Seebeck coefficient.", "The values without an axis are for grains of all orientations side by side. In so low a symmetry the axes are the conductivity's principal ones, which are found anew at each doping and temperature.", "While one sign of carrier conducts, the coefficient depends on how the relaxation time changes with energy, and not on its length. The second set of values has scattering in proportion to the density of states, which in doped crystals missed measurements by more, nearly always falling short, and sometimes had the wrong sign.", "The highest power factor is sought among the dopings of 10¹⁷ to 10²¹ per cm³ that give the coefficient the carriers' own sign, and leave the Fermi level within 0.5 eV of the gap.", "Doping only moves the Fermi level in the static crystal's bands, which is crude at 10²¹ per cm³. Phonon drag and polarons are left out, and whether the crystal can be so doped or so heated isn't calculated.", "The remaining notes are on the crystal's structure and ground state.", "The gap in r²SCAN+rVV10 is typically 20 to 30% too narrow, by our tests."], "values": {"net_doping_per_cm3": [1e+18, 1e+19, 1e+20, 1e+21], "seebeck_coefficient_microvolt_per_K": {"300 K": [484, 291, 132, 35], "600 K": [595, 398, 212, 73], "900 K": [657, 460, 267, 108]}, "seebeck_coefficient_with_scattering_by_density_of_states_microvolt_per_K": {"300 K": [403, 212, 66, 11], "600 K": [510, 314, 134, 27], "900 K": [574, 378, 189, 51]}, "seebeck_coefficient_by_axis_microvolt_per_K": {"best conducting": {"300 K": [475, 283, 122, 27], "600 K": [576, 379, 191, 53], "900 K": [631, 434, 240, 81]}, "second": {"300 K": [491, 298, 140, 27], "600 K": [609, 412, 226, 67], "900 K": [666, 468, 274, 100]}, "third": {"300 K": [509, 316, 154, 59], "600 K": [637, 440, 254, 112], "900 K": [712, 514, 321, 156]}}, "conductivity_over_relaxation_time_1e18_per_ohm_m_s": {"300 K": [0.045, 0.45, 4.1, 24], "600 K": [0.037, 0.37, 3.5, 23], "900 K": [0.031, 0.3, 2.9, 22]}, "conductivity_over_relaxation_time_by_axis_1e18_per_ohm_m_s": {"best conducting": {"300 K": [0.083, 0.81, 7.1, 30], "600 K": [0.061, 0.61, 5.5, 27], "900 K": [0.045, 0.45, 4.2, 25]}, "second": {"300 K": [0.038, 0.38, 3.6, 26], "600 K": [0.034, 0.34, 3.3, 25], "900 K": [0.03, 0.3, 2.9, 23]}, "third": {"300 K": [0.015, 0.15, 1.6, 17], "600 K": [0.016, 0.16, 1.7, 17], "900 K": [0.017, 0.17, 1.7, 18]}}, "undoped_seebeck_coefficient_microvolt_per_K": {"900 K": -393}, "undoped_seebeck_coefficient_with_scattering_by_density_of_states_microvolt_per_K": {"900 K": -772}, "undoped_seebeck_coefficient_by_axis_microvolt_per_K": {"best conducting": {"900 K": -306}, "second": {"900 K": -613}, "third": {"900 K": -286}}, "undoped_conductivity_over_relaxation_time_1e18_per_ohm_m_s": {"900 K": 0.00065}, "undoped_conductivity_over_relaxation_time_by_axis_1e18_per_ohm_m_s": {"best conducting": {"900 K": 0.00081}, "second": {"900 K": 0.00058}, "third": {"900 K": 0.00055}}, "undoped_carriers_of_each_sign_per_cm3": {"900 K": 5700000000000000.0}, "fermi_level_below_the_valence_band_top_eV": {"300 K": [-0.08, -0.01, 0.07, 0.26], "600 K": [-0.22, -0.1, 0.03, 0.24], "900 K": [-0.4, -0.22, -0.03, 0.22]}, "conductivity_mass_in_electron_masses": {"300 K": [0.62, 0.63, 0.69, 1.2], "600 K": [0.76, 0.76, 0.81, 1.2], "900 K": [0.92, 0.93, 0.97, 1.3]}, "seebeck_mass_in_electron_masses": {"300 K": [0.93, 0.95, 1.1, 1.2], "600 K": [1.1, 1.1, 1.1, 1.2], "900 K": [1.2, 1.2, 1.2, 1.3]}, "highest_power_factor_over_relaxation_time_1e10_W_per_m_K2_s": {"300 K": 7.1, "600 K": 17, "900 K": 28}, "doping_at_that_power_factor_per_cm3": {"300 K": 1e+20, "600 K": 2e+20, "900 K": 4e+20}, "seebeck_coefficient_at_that_power_factor_microvolt_per_K": {"300 K": 119, "600 K": 153, "900 K": 159}, "gap_of_these_bands_eV": 1.44}, "structure": {"cell": {"a": 15.952, "b": 4.063, "c": 6.801, "beta": 114.14}, "sites": [["In", "2a", 0, 0, 0], ["In", "2a", 0.4903, 0, 0.4518], ["Sb", "2a", 0.1882, 0, 0.2714], ["Sb", "2a", 0.6816, 0, 0.5589], ["Se", "2a", 0.4206, 0, 0.7426], ["Se", "2a", 0.8943, 0, 0.2162]], "relaxed_in": "r²SCAN+rVV10", "starting_structure": "a calculated one from the Alexandria database"}, "ground_state": {"method": "r²SCAN+rVV10", "program": "dft", "energy_above_hull_meV_per_atom": 29, "magnetic_order": "none"}, "notes_on_the_results": {"notes": ["The bands are r²SCAN's, corrected by a fit to HSE06's own levels at 52 k-points. Near the edges the fit misses a point that is left out of it by about 3 meV, on average.", "The bands have a gap of 1.44 eV, against a gap of 1.18 eV in r²SCAN with spin–orbit coupling.", "Within 0.3 eV of their top, the valence bands have maxima at a point near k = (0.42, 0, −0.42) (2 valleys, in one spin–orbit branch) and at a point near k = (0.42, 0, −0.4) (2 valleys, in one spin–orbit branch, 0.05 eV lower). Here k is in the reciprocal axes of the conventional cell. Valleys with a barrier of under 15 meV between them count as one. Where the coupling parts the spins, a valley that is named for a point may lie beside it.", "The undoped values hang on the gap, and the coefficient above all on the assumption that electrons and holes have the same relaxation time. At 900 K they hold only for a perfect crystal, since a real one's defects can outnumber so few carriers. At 300 and 600 K the gap is too wide for the sums to give them."]}, "run_times": {"this_property": ["r²SCAN single point, 2 runs (6 atoms): 10 s (48 k-points) and 21 s (192 k-points) on 4 vCPUs (AMD EPYC).", "r²SCAN single point with band energies, 3 runs (6 atoms, 48 k-points): from 8 s (bands at 17 k-points) to 13 s (bands at 91 k-points) on 4 vCPUs (AMD EPYC), summing to 30 s.", "r²SCAN+SOC single point with band energies, 5 runs (6 atoms, 48 k-points): from 18 s (bands at 60 k-points) to 32 s (bands at 107 k-points) on 16 vCPUs (AMD EPYC), summing to 2.1 min.", "r²SCAN+SOC single point with band energies, 5 runs (6 atoms, 48 k-points): from 20 s (bands at 4 k-points) to 26 s (bands at 9 k-points) on 4 vCPUs (AMD EPYC), summing to 1.8 min.", "Gaussian-process model of a hybrid's correction to the bands, 3 runs: 2 s each on 4 vCPUs (AMD EPYC), summing to 6 s.", "HSE06+SOC single point with band energies, 2 runs (6 atoms, 20 k-points, light settings): 2.0 min (bands at 19 k-points) and 2.4 min (bands at 24 k-points) on 16 vCPUs (AMD EPYC).", "BoltzTraP2, band interpolation and Boltzmann transport (6 atoms, 12 bands, 465 irreducible k-points): 24 s on 4 vCPUs (AMD EPYC).", "BoltzTraP2, band interpolation and search for valleys (6 atoms, 12 bands, 465 irreducible k-points): 17 s on 4 vCPUs (AMD EPYC).", "Together these used 2.0 vCPU-hours."]}}